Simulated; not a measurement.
{"formula": "Zn4Ga2Al", "space_group": "R-3m", "property": "optical response and colour of a metal", "method": {"name": "r²SCAN", "program": "dft", "known_error": "In our tests on 21 metals, its reflectance near 633 nm missed the measured one by 4 percentage points in the median, but by 19 to 28 in copper, TiN and AuAl₂, and in an earlier test by 38 in VN."}, "notes": ["The spectrum is that of independent particles, without local fields or spin–orbit coupling. The free electrons' damping isn't calculated, but taken as 0.1 eV. The transitions between bands are smeared by 0.1 eV, and their lifetimes, which would smooth peaks and dips, are left out.", "A reflectance is a flat surface's at normal incidence, and the colour is that of its mirror reflection in daylight. They and ε are means over polarisations. The film is free-standing and has that mean ε, and the sunlight is AM1.5G. The sphere is far smaller than the wavelength, and a value for a range is a mean over photon energy.", "The lowest plasmon is taken as the first energy at which ε₁ rises through zero with an ε₂ under 2, or under 5 if that zero is sharp. The strongest peak of energy loss can lie far higher. Over 8 eV ε₁ often grazes zero, so the plasmon can be many eV wide, and another zero could have counted. Its energy hasn't been tested against measurement."], "values": {"unscreened_plasma_energy_of_free_electrons_eV": 9.42, "least_unscreened_plasma_energy_over_polarisations_eV": 9.08, "polarisation_of_plasmon_and_onset": "none, as they are those of the mean ε", "lowest_plasmon_eV": 13.57, "interband_onset_eV": null, "reflectance_percent": {"450 nm": 89, "550 nm": 88, "633 nm": 88, "650 nm": 88}, "permittivity_at_633_nm": {"ε1": -49, "ε2": 27}, "interband_ε2": {"0.5 eV": 84, "0.75 eV": 129, "1 eV": 102, "1.25 eV": 67, "1.5 eV": 46, "2 eV": 25, "3 eV": 6.7, "5 eV": 1.4}, "plasmonic_quality_−ε1/ε2_at_633_nm": 1.8, "colour_CIELAB": {"L*": 95, "a*": 0, "b*": -1, "C*": 1}, "sunlight_absorbed_by_an_opaque_piece_percent": 12, "daylight_through_a_10_nm_film_percent": 9, "width_of_hyperbolic_range_eV": 0.0, "absorption_of_a_small_sphere_in_water_um2_per_um3": {"400 to 700 nm": 3.3, "700 to 1350 nm": 0.97}, "mean_interband_ε2_from_800_to_2500_nm": 88}, "structure": {"cell": {"a": 2.799, "c": 49.21}, "sites": [["Zn", "6c", 0, 0, 0.1447], ["Zn", "6c", 0, 0, 0.2879], ["Ga", "6c", 0, 0, 0.2351], ["Al", "3a", 0, 0, 0]], "relaxed_in": "r²SCAN", "starting_structure": "a calculated one from the Alexandria database"}, "ground_state": {"method": "r²SCAN", "program": "dft", "energy_above_hull_meV_per_atom": 90, "magnetic_order": "none"}, "notes_on_the_results": {"notes": ["The free electrons' plasma energy is 9.42 eV (9.1 across c and 10.1 along c). With the transitions between bands, the lowest plasmon lies at 13.57 eV, where the mean ε₁ rises through zero and ε₂, with the free electrons' part, is 0.38.", "Up to 8 eV, the mean ε₂ of the transitions between bands has a local peak of 131 at 0.8 eV. It is already over 1 at 0.3 eV, the lowest energy that is looked at, so no onset is given. A clear window, in which it stays under 1 just above the plasmon, is looked for only where the plasmon lies under 5 eV.", "The absorption of a small sphere of it in water has no strong, clear peak between 0.5 and 5 eV, but rises to 44 μm² per μm³ by 5 eV. The sphere's plasmon needs ε₁ near −3.5 and a small ε₂."]}, "run_times": {"this_property": ["r²SCAN single point with independent-particle optics (7 atoms, 625 k-points, 75 bands, k·p interpolation between the k-points): 96 s on 4 vCPUs (Intel Xeon)."]}}